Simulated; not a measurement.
{"formula": "SrCu2F8", "space_group": "C2/m", "property": "band gap under pressure", "method": {"name": "r²SCAN+rVV10, from cells of slightly less and more volume with the shape and atoms relaxed, at 0 K", "program": "dft", "known_error": "In our tests of r²SCAN on nine mostly stiff crystals without moments, the gap's dE/d ln V was on average 1.0 eV from the measured one and its dE/dP 7 meV per GPa, though a soft crystal's error per GPa can be many times that."}, "notes": ["Its molecules, chains or layers are only weakly bound to one another, so the modulus, and any slope per GPa, is rough.", "The remaining notes are on the crystal's structure and ground state.", "In our tests on oxides and fluorides of Cu or Ag that is beyond divalent, the gap in r²SCAN+rVV10 was typically 45 to 65% narrower than HSE06's, which may itself be too wide."], "caution": "Some of these results are doubtful; see the notes after them.", "values": {"gap_slope_with_pressure_meV_per_GPa": null, "gap_slope_with_log_volume_eV": null, "least_direct_gap_slope_with_log_volume_eV": null, "hydrostatic_bulk_modulus_GPa": 8.9}, "structure": {"cell": {"a": 8.623, "b": 7.346, "c": 4.858, "beta": 101.37}, "sites": [["Sr", "2a", 0, 0, 0], ["Cu", "4i", 0.3801, 0, 0.72], ["F", "4i", 0.1725, 0, 0.6654], ["F", "4i", 0.4109, 0, 0.2279], ["F", "8j", 0.12, 0.262, 0.2672]], "relaxed_in": "r²SCAN+rVV10", "starting_structure": "a calculated one from the Alexandria database"}, "ground_state": {"method": "r²SCAN+rVV10", "program": "dft", "energy_above_hull_meV_per_atom": 108, "band_gap_eV": 1.16, "magnetic_order": "none"}, "notes_on_the_results": {"notes": ["With 2% less and more volume (steps of 0.02 in ln V), and the shape and atoms relaxed, the pressure changes by +0.16 and −0.19 GPa, which is a bulk modulus of 8.9 GPa. Each 1% of volume changes a by 1.38%, b by −0.43% and c by −0.17%, and the angles too.", "The r²SCAN+rVV10 gap changes by −12 meV when squeezed and by +22 meV when stretched. Those make no single slope. The squeezed side alone gives a dE/d ln V of 0.59 eV and the stretched side 1.11, and neither counts as a result.", "The least direct gap changes by −12 meV when squeezed and by +21 meV when stretched. Those make no single slope. The squeezed side alone gives a dE/d ln V of 0.62 eV and the stretched side 1.06, and neither counts as a result.", "The remaining notes are on the crystal's structure and ground state.", "Another structure of this formula, one from Alexandria in space group C2, lies 41 meV per atom below the crystal."]}, "run_times": {"this_property": ["r²SCAN+rVV10 relaxation in a fixed cell, 9 runs (11 atoms, 256 k-points): from 12 s (1 step) to 17 s (3 steps) on 16 vCPUs (AMD EPYC), summing to 2.1 min.", "r²SCAN+rVV10 single point with band energies, 3 runs (11 atoms, 60 k-points, bands at 68 k-points): 11 to 12 s each on 4 vCPUs (AMD EPYC), summing to 34 s.", "Together these used 37 vCPU-minutes."]}}